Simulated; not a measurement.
{"formula": "CsHSeO4", "space_group": "P2_1/c", "property": "infrared spectrum", "method": {"name": "r²SCAN, from the harmonic vibrations at Γ and the Born charges", "program": "dft", "known_error": "In our tests of r²SCAN on 200 measured infrared and Raman lines of 41 crystals, half of the frequencies were within 1.6% and nine in ten within 7%, soft ones worst, but no intensity was compared with a measurement."}, "notes": ["By symmetry, the optical modes are 21Ag + 21Bg, seen in Raman spectra alone; and 20Au + 19Bu, seen in infrared spectra alone.", "Only a few kinds of bond are examined in naming a mode's motion, so it may also stretch others.", "The lines are at their harmonic, transverse frequencies. Stability away from Γ wasn't calculated. Intensities are areas, averaged over directions and for a mole of the formula as it's written. A relative one has the largest as 100, and is null where symmetry forbids the line. Brackets give the direction of the field that is absorbed. Only the main shares of the kinetic energy are given.", "The remaining notes are on the crystal's structure and ground state.", "The gap in r²SCAN is typically 20 to 30% too narrow, by our tests."], "caution": "Some of these results are doubtful; see the notes after them.", "values": {"infrared_active_lines": 39, "strongest_line_cm-1": 2806, "its_intensity_km_per_mol": 2329, "total_intensity_km_per_mol": 5464, "highest_polar_longitudinal_frequency_cm-1": 2923, "lines": [{"frequency_cm-1": 35, "symmetry": "Ag", "relative_intensity": null, "raman_active": true, "kinetic_energy": "Cs 64%, Se 18%, O 18%"}, {"frequency_cm-1": 39, "symmetry": "Bg", "relative_intensity": null, "raman_active": true, "kinetic_energy": "Cs 61%, O 19%, Se 19%"}, {"frequency_cm-1": 40, "symmetry": "Bg", "relative_intensity": null, "raman_active": true, "kinetic_energy": "Cs 48%, O 31%, Se 21%"}, {"frequency_cm-1": 43, "symmetry": "Au (∥ b)", "relative_intensity": 0, "raman_active": false, "kinetic_energy": "Cs 69%, O 20%"}, {"frequency_cm-1": 43, "symmetry": "Ag", "relative_intensity": null, "raman_active": true, "kinetic_energy": "Cs 46%, O 37%, Se 17%"}, {"frequency_cm-1": 47, "symmetry": "Ag", "relative_intensity": null, "raman_active": true, "kinetic_energy": "O 60%, Se 34%", "motion": "shifts HSeO₄ groups"}, {"frequency_cm-1": 49, "symmetry": "Ag", "relative_intensity": null, "raman_active": true, "kinetic_energy": "Cs 83%"}, {"frequency_cm-1": 49, "symmetry": "Bu (⊥ b)", "relative_intensity": 0, "raman_active": false, "kinetic_energy": "Cs 77%"}, {"frequency_cm-1": 56, "symmetry": "Au (∥ b)", "relative_intensity": 0, "raman_active": false, "kinetic_energy": "Cs 61%, O 30%"}, {"frequency_cm-1": 56, "symmetry": "Bg", "relative_intensity": null, "raman_active": true, "kinetic_energy": "Cs 66%, Se 17%, O 16%"}, {"frequency_cm-1": 62, "symmetry": "Ag", "relative_intensity": null, "raman_active": true, "kinetic_energy": "O 44%, Cs 43%"}, {"frequency_cm-1": 63, "symmetry": "Au (∥ b)", "relative_intensity": 0, "raman_active": false, "kinetic_energy": "Cs 51%, O 31%, Se 18%"}, {"frequency_cm-1": 64, "symmetry": "Bg", "relative_intensity": null, "raman_active": true, "kinetic_energy": "O 71%, Cs 20%", "motion": "turns HSeO₄ groups"}, {"frequency_cm-1": 67, "symmetry": "Bu (⊥ b)", "relative_intensity": 0, "raman_active": false, "kinetic_energy": "O 53%, Cs 35%"}, {"frequency_cm-1": 70, "symmetry": "Bu (⊥ b)", "relative_intensity": 0, "raman_active": false, "kinetic_energy": "O 51%, Cs 30%, Se 19%"}, {"frequency_cm-1": 71, "symmetry": "Bg", "relative_intensity": null, "raman_active": true, "kinetic_energy": "O 40%, Cs 32%, Se 27%"}, {"frequency_cm-1": 71, "symmetry": "Au (∥ b)", "relative_intensity": 0, "raman_active": false, "kinetic_energy": "O 46%, Se 35%, Cs 19%", "motion": "shifts HSeO₄ groups"}, {"frequency_cm-1": 77, "symmetry": "Au (∥ b)", "relative_intensity": 0, "raman_active": false, "kinetic_energy": "O 39%, Cs 35%, Se 26%"}, {"frequency_cm-1": 79, "symmetry": "Bg", "relative_intensity": null, "raman_active": true, "kinetic_energy": "O 43%, Cs 34%, Se 22%"}, {"frequency_cm-1": 79, "symmetry": "Bu (⊥ b)", "relative_intensity": 1, "raman_active": false, "kinetic_energy": "Cs 41%, O 38%, Se 21%"}, {"frequency_cm-1": 81, "symmetry": "Ag", "relative_intensity": null, "raman_active": true, "kinetic_energy": "Cs 37%, O 31%, Se 31%", "motion": "shifts HSeO₄ groups"}, {"frequency_cm-1": 84, "symmetry": "Bg", "relative_intensity": null, "raman_active": true, "kinetic_energy": "O 39%, Cs 33%, Se 28%"}, {"frequency_cm-1": 90, "symmetry": "Ag", "relative_intensity": null, "raman_active": true, "kinetic_energy": "Se 43%, O 40%, Cs 18%", "motion": "shifts HSeO₄ groups"}, {"frequency_cm-1": 91, "symmetry": "Bu (⊥ b)", "relative_intensity": 0, "raman_active": false, "kinetic_energy": "O 45%, Se 36%, Cs 18%", "motion": "shifts HSeO₄ groups"}, {"frequency_cm-1": 91, "symmetry": "Au (∥ b)", "relative_intensity": 0, "raman_active": false, "kinetic_energy": "O 72%, Se 17%", "motion": "turns HSeO₄ groups"}, {"frequency_cm-1": 104, "symmetry": "Au (∥ b)", "relative_intensity": 0, "raman_active": false, "kinetic_energy": "O 87%", "motion": "turns HSeO₄ groups"}, {"frequency_cm-1": 104, "symmetry": "Bg", "relative_intensity": null, "raman_active": true, "kinetic_energy": "O 87%", "motion": "turns HSeO₄ groups"}, {"frequency_cm-1": 112, "symmetry": "Ag", "relative_intensity": null, "raman_active": true, "kinetic_energy": "O 94%", "motion": "turns HSeO₄ groups"}, {"frequency_cm-1": 115, "symmetry": "Bu (⊥ b)", "relative_intensity": 0, "raman_active": false, "kinetic_energy": "O 89%", "motion": "turns HSeO₄ groups"}, {"frequency_cm-1": 172, "symmetry": "Bg", "relative_intensity": null, "raman_active": true, "kinetic_energy": "O 81%, Se 17%", "motion": "turns HSeO₄ groups"}, {"frequency_cm-1": 174, "symmetry": "Au (∥ b)", "relative_intensity": 0, "raman_active": false, "kinetic_energy": "O 83%, Se 15%", "motion": "turns HSeO₄ groups"}, {"frequency_cm-1": 176, "symmetry": "Ag", "relative_intensity": null, "raman_active": true, "kinetic_energy": "O 89%", "motion": "turns HSeO₄ groups"}, {"frequency_cm-1": 179, "symmetry": "Bu (⊥ b)", "relative_intensity": 3, "raman_active": false, "kinetic_energy": "O 87%", "motion": "turns HSeO₄ groups"}, {"frequency_cm-1": 289, "symmetry": "Bu (⊥ b)", "relative_intensity": 0, "raman_active": false, "kinetic_energy": "O 98%", "motion": "bends HSeO₄ groups"}, {"frequency_cm-1": 292, "symmetry": "Ag", "relative_intensity": null, "raman_active": true, "kinetic_energy": "O 98%", "motion": "bends HSeO₄ groups"}, {"frequency_cm-1": 296, "symmetry": "Bg", "relative_intensity": null, "raman_active": true, "kinetic_energy": "O 98%", "motion": "bends HSeO₄ groups"}, {"frequency_cm-1": 301, "symmetry": "Au (∥ b)", "relative_intensity": 0, "raman_active": false, "kinetic_energy": "O 96%", "motion": "bends HSeO₄ groups"}, {"frequency_cm-1": 314, "symmetry": "Ag", "relative_intensity": null, "raman_active": true, "kinetic_energy": "O 95%", "motion": "bends HSeO₄ groups"}, {"frequency_cm-1": 319, "symmetry": "Bu (⊥ b)", "relative_intensity": 0, "raman_active": false, "kinetic_energy": "O 95%", "motion": "bends HSeO₄ groups"}, {"frequency_cm-1": 356, "symmetry": "Bu (⊥ b)", "relative_intensity": 7, "raman_active": false, "kinetic_energy": "O 75%, Se 24%", "motion": "bends HSeO₄ groups"}, {"frequency_cm-1": 357, "symmetry": "Au (∥ b)", "relative_intensity": 0, "raman_active": false, "kinetic_energy": "O 88%", "motion": "bends HSeO₄ groups"}, {"frequency_cm-1": 358, "symmetry": "Bg", "relative_intensity": null, "raman_active": true, "kinetic_energy": "O 90%", "motion": "bends HSeO₄ groups"}, {"frequency_cm-1": 361, "symmetry": "Ag", "relative_intensity": null, "raman_active": true, "kinetic_energy": "O 76%, Se 24%", "motion": "bends HSeO₄ groups"}, {"frequency_cm-1": 372, "symmetry": "Au (∥ b)", "relative_intensity": 0, "raman_active": false, "kinetic_energy": "O 79%, Se 21%", "motion": "bends HSeO₄ groups"}, {"frequency_cm-1": 381, "symmetry": "Bg", "relative_intensity": null, "raman_active": true, "kinetic_energy": "O 77%, Se 20%", "motion": "bends HSeO₄ groups"}, {"frequency_cm-1": 383, "symmetry": "Bu (⊥ b)", "relative_intensity": 3, "raman_active": false, "kinetic_energy": "O 77%, Se 22%", "motion": "bends HSeO₄ groups"}, {"frequency_cm-1": 384, "symmetry": "Au (∥ b)", "relative_intensity": 0, "raman_active": false, "kinetic_energy": "O 76%, Se 21%", "motion": "bends HSeO₄ groups"}, {"frequency_cm-1": 386, "symmetry": "Bg", "relative_intensity": null, "raman_active": true, "kinetic_energy": "O 78%, Se 21%", "motion": "bends HSeO₄ groups"}, {"frequency_cm-1": 391, "symmetry": "Ag", "relative_intensity": null, "raman_active": true, "kinetic_energy": "O 79%, Se 20%", "motion": "bends HSeO₄ groups"}, {"frequency_cm-1": 406, "symmetry": "Au (∥ b)", "relative_intensity": 5, "raman_active": false, "kinetic_energy": "O 84%, Se 15%", "motion": "bends HSeO₄ groups"}, {"frequency_cm-1": 410, "symmetry": "Bg", "relative_intensity": null, "raman_active": true, "kinetic_energy": "O 81%, Se 17%", "motion": "bends HSeO₄ groups"}, {"frequency_cm-1": 421, "symmetry": "Ag", "relative_intensity": null, "raman_active": true, "kinetic_energy": "O 82%", "motion": "bends HSeO₄ groups"}, {"frequency_cm-1": 428, "symmetry": "Bu (⊥ b)", "relative_intensity": 0, "raman_active": false, "kinetic_energy": "O 83%", "motion": "bends HSeO₄ groups"}, {"frequency_cm-1": 693, "symmetry": "Au (∥ b)", "relative_intensity": 0, "raman_active": false, "kinetic_energy": "O 84%", "motion": "stretches Se–O"}, {"frequency_cm-1": 696, "symmetry": "Bg", "relative_intensity": null, "raman_active": true, "kinetic_energy": "O 83%, Se 15%", "motion": "stretches Se–O"}, {"frequency_cm-1": 696, "symmetry": "Ag", "relative_intensity": null, "raman_active": true, "kinetic_energy": "O 82%, Se 17%", "motion": "stretches Se–O"}, {"frequency_cm-1": 701, "symmetry": "Bu (⊥ b)", "relative_intensity": 7, "raman_active": false, "kinetic_energy": "O 83%, Se 16%", "motion": "stretches Se–O"}, {"frequency_cm-1": 826, "symmetry": "Ag", "relative_intensity": null, "raman_active": true, "kinetic_energy": "O 73%, H 18%", "motion": "stretches Se–O"}, {"frequency_cm-1": 831, "symmetry": "Bu (⊥ b)", "relative_intensity": 9, "raman_active": false, "kinetic_energy": "O 79%", "motion": "stretches Se–O"}, {"frequency_cm-1": 854, "symmetry": "Bg", "relative_intensity": null, "raman_active": true, "kinetic_energy": "O 50%, H 42%", "motion": "stretches Se–O"}, {"frequency_cm-1": 859, "symmetry": "Au (∥ b)", "relative_intensity": 0, "raman_active": false, "kinetic_energy": "O 69%, H 22%", "motion": "stretches Se–O"}, {"frequency_cm-1": 885, "symmetry": "Au (∥ b)", "relative_intensity": 0, "raman_active": false, "kinetic_energy": "H 69%, O 28%", "motion": "bends HSeO₄ groups"}, {"frequency_cm-1": 891, "symmetry": "Bu (⊥ b)", "relative_intensity": 7, "raman_active": false, "kinetic_energy": "H 84%, O 16%", "motion": "bends HSeO₄ groups"}, {"frequency_cm-1": 892, "symmetry": "Ag", "relative_intensity": null, "raman_active": true, "kinetic_energy": "H 72%, O 27%", "motion": "bends HSeO₄ groups"}, {"frequency_cm-1": 892, "symmetry": "Bg", "relative_intensity": null, "raman_active": true, "kinetic_energy": "O 60%, H 36%", "motion": "stretches Se–O symmetrically"}, {"frequency_cm-1": 905, "symmetry": "Bg", "relative_intensity": null, "raman_active": true, "kinetic_energy": "O 71%, Se 17%", "motion": "stretches Se–O antisymmetrically"}, {"frequency_cm-1": 905, "symmetry": "Au (∥ b)", "relative_intensity": 0, "raman_active": false, "kinetic_energy": "O 83%, Se 16%", "motion": "stretches Se–O"}, {"frequency_cm-1": 911, "symmetry": "Bu (⊥ b)", "relative_intensity": 13, "raman_active": false, "kinetic_energy": "O 83%, Se 16%", "motion": "stretches Se–O"}, {"frequency_cm-1": 922, "symmetry": "Ag", "relative_intensity": null, "raman_active": true, "kinetic_energy": "O 76%, Se 16%", "motion": "stretches Se–O"}, {"frequency_cm-1": 930, "symmetry": "Ag", "relative_intensity": null, "raman_active": true, "kinetic_energy": "O 77%, Se 23%", "motion": "stretches Se–O antisymmetrically"}, {"frequency_cm-1": 938, "symmetry": "Au (∥ b)", "relative_intensity": 16, "raman_active": false, "kinetic_energy": "O 72%, Se 22%", "motion": "stretches Se–O antisymmetrically"}, {"frequency_cm-1": 946, "symmetry": "Bu (⊥ b)", "relative_intensity": 2, "raman_active": false, "kinetic_energy": "O 76%, Se 23%", "motion": "stretches Se–O antisymmetrically"}, {"frequency_cm-1": 950, "symmetry": "Bg", "relative_intensity": null, "raman_active": true, "kinetic_energy": "O 71%, Se 22%", "motion": "stretches Se–O antisymmetrically"}, {"frequency_cm-1": 1286, "symmetry": "Bu (⊥ b)", "relative_intensity": 5, "raman_active": false, "kinetic_energy": "H 94%", "motion": "bends HSeO₄ groups"}, {"frequency_cm-1": 1286, "symmetry": "Au (∥ b)", "relative_intensity": 1, "raman_active": false, "kinetic_energy": "H 95%", "motion": "bends HSeO₄ groups"}, {"frequency_cm-1": 1287, "symmetry": "Bg", "relative_intensity": null, "raman_active": true, "kinetic_energy": "H 95%", "motion": "bends HSeO₄ groups"}, {"frequency_cm-1": 1290, "symmetry": "Ag", "relative_intensity": null, "raman_active": true, "kinetic_energy": "H 94%", "motion": "bends HSeO₄ groups"}, {"frequency_cm-1": 2804, "symmetry": "Ag", "relative_intensity": null, "raman_active": true, "kinetic_energy": "H 93%", "motion": "stretches O–H"}, {"frequency_cm-1": 2806, "symmetry": "Bu (⊥ b)", "relative_intensity": 100, "raman_active": false, "kinetic_energy": "H 93%", "motion": "stretches O–H"}, {"frequency_cm-1": 2890, "symmetry": "Au (∥ b)", "relative_intensity": 49, "raman_active": false, "kinetic_energy": "H 93%", "motion": "stretches O–H"}, {"frequency_cm-1": 2898, "symmetry": "Bg", "relative_intensity": null, "raman_active": true, "kinetic_energy": "H 93%", "motion": "stretches O–H"}]}, "structure": {"cell": {"a": 8.008, "b": 8.534, "c": 7.765, "beta": 111.24}, "sites": [["Cs", "4e", 0.2082, 0.1285, 0.2075], ["H", "4e", 0.3915, 0.7065, 0.9656], ["Se", "4e", 0.2548, 0.627, 0.2237], ["O", "4e", 0.1097, 0.734, 0.6396], ["O", "4e", 0.1779, 0.0177, 0.8078], ["O", "4e", 0.3516, 0.5671, 0.0817], ["O", "4e", 0.4358, 0.7097, 0.4003]], "relaxed_in": "r²SCAN", "starting_structure": "a calculated one from the Materials Project"}, "ground_state": {"method": "r²SCAN", "program": "dft", "energy_above_hull_meV_per_atom": 0, "magnetic_order": "none"}, "notes_on_the_results": {"notes": ["The Born charges, as means over directions and each element's atoms, are 1.37 for Cs, 0.78 for H, 3.09 for Se and −1.31 for O. A line's dipole needn't follow from the mean Born charges, since their principal values run from 0.20 to 1.86 for H and from −2.24 to −0.71 for O.", "A proton lies in a short hydrogen bond, which harmonic vibrations describe poorly."]}, "run_times": {"this_property": ["r²SCAN DFPT Γ-point phonons, permittivity and Born charges with their ground state (28 atoms, 3×3×3 k-mesh, further k-points of its own for the field's response): 77 s on 16 vCPUs (AMD EPYC)."]}}